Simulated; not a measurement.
{"formula": "LiPr2OsO6", "space_group": "P2_1/c", "property": "electric field gradients and quadrupole couplings", "method": {"name": "r²SCAN", "program": "our DFT code", "known_error": "These runs use our DFT code's usual PAW data, as the ground state did."}, "notes": ["The gradients are for atoms at rest. Vzz is the tensor's principal value of largest size. A coupling is the size of eQVzz/h, for the isotope's tabulated quadrupole moment Q (Stone, IAEA, INDC(NDS)-0833, 2021). A site's number counts its element's sites in the structure's order.", "Spin–orbit coupling is left out, which can move the gradients at and beside Os. In our tests it moved some heavy elements' by next to nothing, and Bi's in Bi₂Se₃ by over half.", "We haven't compared a gradient at Os with measurement, so the known error doesn't cover it.", "The gradient at Os depends on how its open d shell is filled, which spin–orbit coupling, left out here, can change. In our tests on four salts of Fe with nearly degenerate d orbitals, the splittings were mostly 1.6 to 3 times too large.", "Any hyperfine field from the 4f moments of Pr is left out.", "The remaining notes are on the crystal's structure and ground state.", "Pr is calculated as trivalent, with its 4f electrons held in the core, so their moment and levels are left out. Its PAW file is pslibrary's, regenerated with an added f projector that was set by agreement with VASP.", "Pr's filled 4f level can really lie above the anions' bands, and narrow the gap greatly.", "With spin–orbit coupling a gap in r²SCAN is usually too narrow, so it needn't be nearer the real one than the gap without.", "The ground state's values with spin–orbit coupling are our DFT code's without it, plus the changes that VASP finds in r²SCAN, since our DFT code can't add it with our PAW files that hold 4f electrons in the core.", "The magnetic orders were compared without spin–orbit coupling, which is strong on Os, and can change which is lowest.", "r²SCAN can choose the wrong magnetic order, or give one to a crystal that really has none."], "caution": "Some of these results are doubtful; see the notes after them.", "structure": {"cell": {"a": 5.486, "b": 5.748, "c": 9.505, "beta": 124.84}, "sites": [["Li", "2a", 0, 0, 0], ["Pr", "4e", 0.2348, 0.0622, 0.7489], ["Os", "2d", 0.5, 0, 0.5], ["O", "4e", 0.1661, 0.1917, 0.4556], ["O", "4e", 0.2636, 0.7154, 0.4517], ["O", "4e", 0.3448, 0.0248, 0.2566]], "relaxed_in": "r²SCAN", "starting_structure": "a calculated one from the Materials Project"}, "values": {"sites": {"Li": {"Vzz_1e21_V_per_m2": -0.059, "asymmetry": 0.3, "isotope": "7Li", "quadrupole_coupling_size_MHz": 0.057, "highest_NQR_line_MHz": 0.029}, "Pr": {"Vzz_1e21_V_per_m2": null}, "Os": {"Vzz_1e21_V_per_m2": 2.59, "asymmetry": 0.87, "isotope": "189Os", "quadrupole_coupling_size_MHz": 53.8, "highest_NQR_line_MHz": 30.1}, "O1": {"Vzz_1e21_V_per_m2": 4.76, "asymmetry": 0.55, "isotope": "17O", "quadrupole_coupling_size_MHz": 2.95, "highest_NQR_line_MHz": 0.84}, "O2": {"Vzz_1e21_V_per_m2": 5.36, "asymmetry": 0.6, "isotope": "17O", "quadrupole_coupling_size_MHz": 3.32, "highest_NQR_line_MHz": 0.938}, "O3": {"Vzz_1e21_V_per_m2": 4.96, "asymmetry": 0.24, "isotope": "17O", "quadrupole_coupling_size_MHz": 3.07, "highest_NQR_line_MHz": 0.91}}}, "ground_state": {"method": "r²SCAN", "program": "our DFT code", "energy_above_hull_meV_per_atom": 0, "magnetic_order_without_4f_moments": "antiferromagnetic"}, "notes_on_the_results": {"notes": ["In 10²¹ V/m², Vzz comes out as −10.2 (asymmetry 0.38) at Pr. That isn't given as a value, since the 4f electrons are frozen as a round shell, which leaves out their own gradient.", "By Löwdin's projections in our DFT code, Os's d orbitals hold 5.76 electrons, and dxy + dx²−y² − (dxz + dyz)/2 − dz² is 0.00, with z along the axis of Vzz. These counts move charge from anions to cations, so they compare only between sites with like neighbours, and to about 0.03 electron. A positive imbalance makes Vzz more positive, but uneven p orbitals, which aren't counted, often outweigh it.", "The gradients are those of the magnetic state, whose order, uneven filling of the orbitals or slight distortion can give a site a gradient or an asymmetry that the structure's symmetry forbids. Where it makes a site's atoms differ, the largest is given. Vzz runs from −2.27 to +2.59 at Os. An NQR line leaves out the hyperfine field of that order, which would split it.", "Where the asymmetry is near 1, Vzz's sign and axis say little.", "The remaining notes are on the crystal's structure and ground state.", "The ground state's band edges weren't searched for again with spin–orbit coupling, so its gap with that may be too wide.", "Without a U, the gap in r²SCAN of a compound with moments on an open d shell can be several times too narrow."]}, "run_times": {"this_property": ["Our DFT code, r²SCAN single point with electric field gradients (40 atoms, 96 k-points, spin-polarised): 7.1 min on 16 vCPUs (Intel Xeon).", "Our DFT code, r²SCAN single point (40 atoms, 96 k-points, spin-polarised): 96 s on 16 vCPUs (AMD EPYC).", "Together these used 2.3 vCPU-hours."]}}